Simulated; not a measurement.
{"formula": "TmAsS", "space_group": "Pnma", "property": "band gap", "method": {"name": "HSE06, without phonons or spin–orbit coupling", "program": "our DFT code", "known_error": "In our tests HSE06 closed several narrow gaps, of up to 0.3 eV, and an optical one of 0.75 eV. A zero can also be false where the real crystal has a lower symmetry."}, "notes": ["The calculation keeps the crystal's symmetry, so it could miss a gap that needs orbitals or charges to order, or atoms to pair.", "The remaining notes are on the crystal's structure and ground state.", "Tm is calculated as trivalent, with its 4f electrons held in the core, so their moment and levels are left out. Its PAW file is pslibrary's, regenerated with an added f projector that was set by agreement with VASP."], "caution": "The crystal's structure or ground state is in some doubt; see the notes after the results.", "structure": {"cell": {"a": 16.728, "b": 3.768, "c": 3.791}, "sites": [["Tm", "4c", 0.1457, 0.25, 0.2365], ["As", "4c", 0.001, 0.25, 0.7227], ["S", "4c", 0.3127, 0.25, 0.2388]], "relaxed_in": "r²SCAN", "starting_structure": "a calculated one from the Materials Project"}, "values": {"band_gap_eV": 0.0}, "ground_state": {"method": "r²SCAN", "program": "our DFT code", "energy_above_hull_meV_per_atom": 0, "band_gap_eV": 0.0, "magnetic_order_without_4f_moments": "none"}, "notes_on_the_results": {"notes": ["The bands touch, cross or nearly do, so any gap is under 0.05 eV.", "The band edges aren't followed once the gap has closed, so how far the bands overlap or have crossed is unknown.", "The remaining notes are on the crystal's structure and ground state.", "Only estimates put some other structures of this formula higher, so one may still be lower. They rest partly on a stored DFT result in VASP's r²SCAN, shifted by a fit to the scale of our DFT code's r²SCAN, and partly on a structure that a learned potential relaxed, and DFT didn't.", "The ground state's bands, in r²SCAN, touch or overlap only slightly, and that functional can close a real gap."]}, "run_times": {"this_property": ["Our DFT code, HSE06 single point with band energies (12 atoms, 96 k-points, bands at 6 k-points): 4.5 min on 16 vCPUs (AMD EPYC)."]}}